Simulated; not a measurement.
{"formula": "Ba2Mo3O10", "space_group": "C2/m", "property": "altermagnetism and spin splitting", "method": {"name": "r²SCAN+U (U = 2.7 eV on Mo)", "program": "dft", "known_error": "Its classing of a given order agreed with a second analysis for all 137 antiferromagnets in our tests, so it is as sure as the calculated order and structure."}, "notes": ["The remaining notes are on the crystal's structure and ground state.", "The gap in r²SCAN+U may be too narrow, but a U on Mo or W can also open a gap in a crystal that is really a metal.", "r²SCAN+U can choose the wrong magnetic order, or give one to a crystal that really has none.", "A U can give moments to a compound with one d electron that really has none, as it does the metal SrVO₃, and VO₂, whose ions really pair."], "caution": "The crystal's structure or ground state is in some doubt; see the notes after the results.", "values": {"is_altermagnet": false, "largest_spin_moment_within_a_sphere_μB": 0.51}, "structure": {"cell": {"a": 18.464, "b": 6.118, "c": 7.851, "beta": 113.03}, "sites": [["Ba", "4i", 0.1088, 0, 0.7203], ["Ba", "4i", 0.2106, 0, 0.3123], ["Mo", "4g", 0, 0.2384, 0], ["Mo", "4i", 0.3161, 0, 0.9856], ["Mo", "4i", 0.4215, 0, 0.5423], ["O", "4e", 0.25, 0.25, 0], ["O", "4h", 0, 0.2992, 0.5], ["O", "4i", 0.024, 0, 0.1807], ["O", "4i", 0.2735, 0, 0.7375], ["O", "4i", 0.3681, 0, 0.2473], ["O", "4i", 0.473, 0, 0.8014], ["O", "8j", 0.1027, 0.2672, 0.0194], ["O", "8j", 0.1427, 0.2744, 0.4819]], "relaxed_in": "r²SCAN+U (U = 2.7 eV on Mo)", "starting_structure": "a calculated one from the Alexandria database"}, "ground_state": {"method": "r²SCAN+U", "program": "dft", "energy_above_hull_meV_per_atom": 90, "magnetic_order": "antiferromagnetic"}, "notes_on_the_results": {"notes": ["In the calculated order, spins are opposed in all of the Mo1–Mo1 pairs at 2.92 Å and in all at 3.20 Å. An element's sites are numbered as they come in the structure. The real crystal's pattern can be another.", "It isn't an altermagnet, since an inversion takes one spin's atoms to the other's, which makes the two spins' bands the same at every k-point. None of the orders that were searched is one.", "The remaining notes are on the crystal's structure and ground state.", "A U works against bonds between atoms of Mo or W, and favours moments in their place: in our tests with r²SCAN, it removed the pairs of MoO₂'s measured structure, and took the real La₂Mo₂O₇ from 9 to 67 meV per atom above the hull. Here such atoms have moments and lie near enough to bond, so those moments, the structure and any gap may be false, and the crystal may seem more stable than it is."]}}